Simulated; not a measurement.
{"formula": "MnRh", "space_group": "Pm-3m", "property": "optical response and colour of a metal", "method": {"name": "r²SCAN", "program": "dft", "known_error": "In our tests on 21 metals, its reflectance near 633 nm missed the measured one by 4 percentage points in the median, but by 19 to 28 in copper, TiN and AuAl₂, and in an earlier test by 38 in VN."}, "notes": ["The spectrum is that of independent particles, without local fields or spin–orbit coupling. The free electrons' damping isn't calculated, but taken as 0.1 eV. The transitions between bands are smeared by 0.1 eV, and their lifetimes, which would smooth peaks and dips, are left out.", "A reflectance is a flat surface's at normal incidence, and the colour is that of its mirror reflection in daylight. They and ε are means over polarisations. The film is free-standing and has that mean ε, and the sunlight is AM1.5G. The sphere is far smaller than the wavelength, and a value for a range is a mean over photon energy.", "These are the figures of the magnetic order that is given, and can change much with that order. The plasma energy and colour can be far off if the moments are false. Its magnetic order, with its orbitals, has less symmetry than the structure, and so adds to any difference between polarisations. Domains, or warmth, would average that part out.", "The lowest plasmon is taken as the first energy at which ε₁ rises through zero with an ε₂ under 2, or under 5 if that zero is sharp. The strongest peak of energy loss can lie far higher. Over 8 eV ε₁ often grazes zero, so the plasmon can be many eV wide, and another zero could have counted. Its energy hasn't been tested against measurement.", "The remaining notes are on the crystal's structure and ground state.", "r²SCAN can give a metal moments that are too large, or that the real one lacks, and can choose the wrong order.", "r²SCAN's large moments on Mn made several metals' volumes over 5% too large in our tests."], "caution": "The crystal's structure or ground state is in some doubt; see the notes after the results.", "structure": {"cell": {"a": 3.034}, "sites": [["Mn", "1a", 0, 0, 0], ["Rh", "1b", 0.5, 0.5, 0.5]], "relaxed_in": "r²SCAN", "starting_structure": "a measured one from the Crystallography Open Database"}, "values": {"unscreened_plasma_energy_of_free_electrons_eV": 3.85, "polarisation_of_plasmon_and_onset": "in the direction in which the crystal conducts best", "lowest_plasmon_eV": 9.01, "interband_onset_eV": null, "reflectance_percent": {"450 nm": 55, "550 nm": 58, "633 nm": 60, "650 nm": 60}, "permittivity_at_633_nm": {"ε1": -2.4, "ε2": 27}, "interband_ε2": {"0.5 eV": 87, "0.75 eV": 51, "1 eV": 44, "1.25 eV": 31, "1.5 eV": 29, "2 eV": 26, "3 eV": 17, "5 eV": 8.3}, "plasmonic_quality_−ε1/ε2_at_633_nm": 0.09, "colour_CIELAB": {"L*": 81, "a*": 1, "b*": 3, "C*": 3}, "sunlight_absorbed_by_an_opaque_piece_percent": 38, "daylight_through_a_10_nm_film_percent": 19, "width_of_hyperbolic_range_eV": null, "absorption_of_a_small_sphere_in_water_um2_per_um3": {"400 to 700 nm": 13, "700 to 1350 nm": 4.4}, "mean_interband_ε2_from_800_to_2500_nm": 44}, "ground_state": {"method": "r²SCAN", "program": "dft", "energy_above_hull_meV_per_atom": 0, "magnetic_order": "antiferromagnetic", "kind_of_order_is_decided_in_this_method": false}, "notes_on_the_results": {"notes": ["The free electrons' plasma energy is 3.85 eV (4.0 at 35° from c, 4.0 at 45° from a and 3.5 at 55° from c). The plasmon is given for light polarised in the direction in which the crystal conducts best. That polarisation's ε₁ first rises through zero at 1.47 eV, but with an ε₂ of 29 that is too damped to count as a plasmon. The lowest zero that is sharp, or has little loss, is the plasmon at 9.01 eV.", "For light polarised in the direction in which the crystal conducts best, the ε₂ of the transitions between bands is already over 1 at 0.3 eV, the lowest energy that is looked at, so no onset is given. A clear window, in which it stays under 1 just above the plasmon, is looked for only where the plasmon lies under 5 eV.", "The absorption of a small sphere of it in water has no strong, clear peak between 0.5 and 5 eV, but rises to 64 μm² per μm³ by 5 eV. The sphere's plasmon needs ε₁ near −3.5 and a small ε₂.", "From 1.47 eV to 1.69 eV, ε₁ is negative for one polarisation and positive for another, and that is the widest of several such stretches. But to count as hyperbolic it has to be larger in size than ε₂ in both, and no such range is 0.05 eV wide. Within that stretch it comes nearest at 1.54 eV, where ε is −1.7 + 30i at 55° from c and 1.7 + 29i at 35° from c.", "The order of its spins splits polarisations that the structure makes alike, so its contrast between polarisations and any hyperbolic range may owe something to that order, and aren't given as values.", "The remaining notes are on the crystal's structure and ground state.", "The crystal's relaxation began in space group P4/mmm with 2 atoms in the primitive cell, and ended within 0.03 Å of the higher symmetry of space group Pm-3m.", "The magnetic order is undecided, since the lowest states are too close to rank with confidence."]}, "run_times": {"this_property": ["r²SCAN single point with independent-particle optics (8 atoms, 2,048 k-points, 76 empty bands, spin-polarised): 43 min on 16 vCPUs (AMD EPYC)."]}}